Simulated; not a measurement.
{"formula": "C28H28N2O8", "space_group": "P-1", "property": "electric field gradients and quadrupole couplings", "method": {"name": "r²SCAN+rVV10", "program": "dft", "known_error": "In our tests on 74 crystals, 83 quadrupole couplings of various elements lay typically 10% from the measured ones, and within 25% four times in five, though small ones can be far off."}, "notes": ["The gradients are for atoms at rest. Vzz is the tensor's principal value of largest size. A coupling is the size of eQVzz/h, for the isotope's tabulated quadrupole moment Q (Stone, IAEA, INDC(NDS)-0833, 2021). A site's number counts its element's sites in the structure's order.", "Our tests had no ²H, and no ¹⁴N in a molecule. Where water or a CH₃, NH₃ or NH₄ group turns, a measured coupling is an average, and can be far smaller.", "The remaining notes are on the crystal's structure and ground state.", "In a crystal of molecules, the gap in r²SCAN+rVV10 was typically 35 to 45% narrower than by G₀W₀ in our tests."], "caution": "Some of these results are doubtful; see the notes after them.", "structure": {"cell": {"a": 6.629, "b": 9.953, "c": 10.806, "alpha": 114.23, "beta": 91.34, "gamma": 106.94}, "sites": [["C", "2i", 0.0588, 0.2785, 0.2618], ["C", "2i", 0.1225, 0.8269, 0.9646], ["C", "2i", 0.1642, 0.425, 0.3904], ["C", "2i", 0.2008, 0.7691, 0.0586], ["C", "2i", 0.2196, 0.5703, 0.3888], ["C", "2i", 0.2662, 0.1704, 0.7998], ["C", "2i", 0.2893, 0.9048, 0.4419], ["C", "2i", 0.3246, 0.5319, 0.6128], ["C", "2i", 0.3437, 0.7023, 0.5049], ["C", "2i", 0.3589, 0.342, 0.8392], ["C", "2i", 0.3657, 0.0486, 0.4387], ["C", "2i", 0.3854, 0.5129, 0.7373], ["C", "2i", 0.3966, 0.6812, 0.6196], ["C", "2i", 0.4227, 0.8554, 0.5033], ["H", "2i", 0.0025, 0.8818, 1.0033], ["H", "2i", 0.0687, 0.6852, 0.0747], ["H", "2i", 0.0932, 0.1278, 0.7703], ["H", "2i", 0.1231, 0.8326, 0.4016], ["H", "2i", 0.1748, 0.579, 0.2961], ["H", "2i", 0.253, 0.9104, 0.9467], ["H", "2i", 0.2756, 0.8671, 0.1585], ["H", "2i", 0.2601, 0.0901, 0.3962], ["H", "2i", 0.3023, 0.1494, 0.8879], ["H", "2i", 0.3028, 0.4123, 0.9298], ["H", "2i", 0.3184, 0.7137, 0.0154], ["H", "2i", 0.3334, 0.1028, 0.7143], ["H", "2i", 0.4941, 0.7779, 0.7131], ["H", "2i", 0.4667, 0.6158, 0.1395], ["O", "2i", 0.0272, 0.6925, 0.8337], ["O", "2i", 0.0557, 0.1501, 0.2455], ["O", "2i", 0.2935, 0.369, 0.7246], ["O", "2i", 0.4908, 0.3814, 0.162], ["N", "2i", 0.2135, 0.4047, 0.5003]], "relaxed_in": "r²SCAN+rVV10", "starting_structure": "a measured one from the Crystallography Open Database"}, "values": {"sites": {"C1": {"Vzz_1e21_V_per_m2": -3.25, "asymmetry": 0.97}, "C2": {"Vzz_1e21_V_per_m2": 4.95, "asymmetry": 0.12}, "C3": {"Vzz_1e21_V_per_m2": 2.12, "asymmetry": 0.53}, "C4": {"Vzz_1e21_V_per_m2": 0.76, "asymmetry": 0.59}, "C5": {"Vzz_1e21_V_per_m2": 3.21, "asymmetry": 0.02}, "C6": {"Vzz_1e21_V_per_m2": 0.79, "asymmetry": 0.3}, "C7": {"Vzz_1e21_V_per_m2": 2.98, "asymmetry": 0.13}, "C8": {"Vzz_1e21_V_per_m2": 2.11, "asymmetry": 0.6}, "C9": {"Vzz_1e21_V_per_m2": 3.46, "asymmetry": 0.16}, "C10": {"Vzz_1e21_V_per_m2": 4.96, "asymmetry": 0.02}, "C11": {"Vzz_1e21_V_per_m2": 3.17, "asymmetry": 0.16}, "C12": {"Vzz_1e21_V_per_m2": 3.29, "asymmetry": 0.99}, "C13": {"Vzz_1e21_V_per_m2": 3.35, "asymmetry": 0.03}, "C14": {"Vzz_1e21_V_per_m2": 2.54, "asymmetry": 0.5}, "H1": {"Vzz_1e21_V_per_m2": 2.69, "asymmetry": 0.07, "isotope": "2H", "quadrupole_coupling_size_MHz": 0.186, "highest_NQR_line_MHz": 0.143}, "H2": {"Vzz_1e21_V_per_m2": 2.82, "asymmetry": 0.03, "isotope": "2H", "quadrupole_coupling_size_MHz": 0.195, "highest_NQR_line_MHz": 0.148}, "H3": {"Vzz_1e21_V_per_m2": 2.85, "asymmetry": 0.02, "isotope": "2H", "quadrupole_coupling_size_MHz": 0.197, "highest_NQR_line_MHz": 0.149}, "H4": {"Vzz_1e21_V_per_m2": 2.79, "asymmetry": 0.07, "isotope": "2H", "quadrupole_coupling_size_MHz": 0.193, "highest_NQR_line_MHz": 0.148}, "H5": {"Vzz_1e21_V_per_m2": 2.87, "asymmetry": 0.05, "isotope": "2H", "quadrupole_coupling_size_MHz": 0.198, "highest_NQR_line_MHz": 0.151}, "H6": {"Vzz_1e21_V_per_m2": 2.7, "asymmetry": 0.08, "isotope": "2H", "quadrupole_coupling_size_MHz": 0.186, "highest_NQR_line_MHz": 0.144}, "H7": {"Vzz_1e21_V_per_m2": 2.8, "asymmetry": 0.03, "isotope": "2H", "quadrupole_coupling_size_MHz": 0.194, "highest_NQR_line_MHz": 0.146}, "H8": {"Vzz_1e21_V_per_m2": 2.69, "asymmetry": 0.07, "isotope": "2H", "quadrupole_coupling_size_MHz": 0.186, "highest_NQR_line_MHz": 0.143}, "H9": {"Vzz_1e21_V_per_m2": 2.83, "asymmetry": 0.02, "isotope": "2H", "quadrupole_coupling_size_MHz": 0.196, "highest_NQR_line_MHz": 0.148}, "H10": {"Vzz_1e21_V_per_m2": 2.72, "asymmetry": 0.06, "isotope": "2H", "quadrupole_coupling_size_MHz": 0.188, "highest_NQR_line_MHz": 0.144}, "H11": {"Vzz_1e21_V_per_m2": 2.76, "asymmetry": 0.03, "isotope": "2H", "quadrupole_coupling_size_MHz": 0.191, "highest_NQR_line_MHz": 0.144}, "H12": {"Vzz_1e21_V_per_m2": 2.82, "asymmetry": 0.03, "isotope": "2H", "quadrupole_coupling_size_MHz": 0.195, "highest_NQR_line_MHz": 0.148}, "H13": {"Vzz_1e21_V_per_m2": 2.84, "asymmetry": 0.04, "isotope": "2H", "quadrupole_coupling_size_MHz": 0.196, "highest_NQR_line_MHz": 0.149}, "H14": {"Vzz_1e21_V_per_m2": 2.72, "asymmetry": 0.08, "isotope": "2H", "quadrupole_coupling_size_MHz": 0.188, "highest_NQR_line_MHz": 0.145}, "O1": {"Vzz_1e21_V_per_m2": 15.0, "asymmetry": 0.4, "isotope": "17O", "quadrupole_coupling_size_MHz": 9.28, "highest_NQR_line_MHz": 2.7}, "O2": {"Vzz_1e21_V_per_m2": -15.2, "asymmetry": 0.07, "isotope": "17O", "quadrupole_coupling_size_MHz": 9.42, "highest_NQR_line_MHz": 2.82}, "O3": {"Vzz_1e21_V_per_m2": 14.9, "asymmetry": 0.3, "isotope": "17O", "quadrupole_coupling_size_MHz": 9.21, "highest_NQR_line_MHz": 2.71}, "O4": {"Vzz_1e21_V_per_m2": -14.9, "asymmetry": 0.01, "isotope": "17O", "quadrupole_coupling_size_MHz": 9.25, "highest_NQR_line_MHz": 2.78}, "N": {"Vzz_1e21_V_per_m2": -10.3, "asymmetry": 0.33, "Vzz_axis": "at 58° to its shortest bond (to C)", "isotope": "14N", "quadrupole_coupling_size_MHz": 5.1, "highest_NQR_line_MHz": 4.24}}}, "ground_state": {"method": "r²SCAN+rVV10", "program": "dft", "energy_above_hull_meV_per_atom": 196, "magnetic_order": "none"}, "notes_on_the_results": {"notes": ["By Löwdin's projections, N's p orbital along the axis of Vzz holds 1.61 electrons, and the two across it 1.12 each on average. These counts move charge from anions to cations, so they compare only between sites with like neighbours, and to about 0.03 electron. In our tests such counts followed large changes of a gradient, but not always those of about 10%.", "Where the asymmetry is near 1, Vzz's sign and axis say little."]}, "run_times": {"this_property": ["r²SCAN+rVV10 single point with electric field gradients (66 atoms, 72 k-points): 26 s on 16 vCPUs (AMD EPYC).", "r²SCAN+rVV10 single point (66 atoms, 72 k-points): 64 s on 16 vCPUs (Intel Xeon).", "Together these used 24 vCPU-minutes."]}}